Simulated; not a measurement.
{"series": "The hops that limit the travel of guests with a vacancy of Si in silicon, at the charge 0", "what_changes": "the guest", "about": "These values are gathered from the members' own records, and the series may have further members that aren't given here. A pair of members is compared in the methods that have both. The methods disagree on it if two put it in opposite orders, each by more than any stated margin, and it's otherwise too close to tell if one is within that margin. Signs are counted likewise. A percentage is null where the mean size is within the margin. Agreement between methods doesn't show that they're right.", "quantities": [{"quantity": "the migration volume, in Å³", "methods_and_checks": ["Plane-wave PAW DFT, from supercells' stresses, with each method on its own lattice. This kind missed its check against measurements. The main methods missed five measured migration volumes, all small, by 93% of their mean size on average. Only one was in a host with a gap, germanium, where r²SCAN has the right sign but over twice the size. No saddle's anisotropy was checked. A migration volume can depend on the supercell's size, mostly in oxides and Ge. In r²SCAN a larger supercell changed 13 of 77 migration volumes by over 10% and 0.5 Å³, with a median of 19% among those. Ten of them were among the 32 in oxides, and two among the five in Ge."], "members": [{"member": "Al on a site of Si paired with a vacancy of Si", "note": "The atom that moves most is Si.", "r²SCAN": 2.4, "PBEsol": 2.5, "DD-r²SCAN": 3.0}, {"member": "As on a site of Si paired with a vacancy of Si", "note": "The atom that moves most is Si.", "r²SCAN": -10.4, "HSE06": -10.0, "DD-r²SCAN": -10.3}, {"member": "B on a site of Si paired with a vacancy of Si", "note": "The atom that moves most is B.", "r²SCAN": -9.2, "HSE06": -9.0, "PBEsol": -13.1}, {"member": "C on a site of Si paired with a vacancy of Si", "note": "The atom that moves most is Si. By the search, a change of spin on the way could lower the barrier.", "r²SCAN": 2.7, "HSE06": 3.0, "DD-r²SCAN": 3.0}, {"member": "Ga on a site of Si paired with a vacancy of Si", "note": "The atom that moves most is Si.", "r²SCAN": -12.8, "HSE06": -10.1, "PBEsol": -8.6}, {"member": "Ge on a site of Si paired with a vacancy of Si", "note": "The atom that moves most is Si.", "r²SCAN": -5.0, "HSE06": -3.0, "DD-r²SCAN": -4.2}, {"member": "In on a site of Si paired with a vacancy of Si", "note": "The atom that moves most is Si.", "r²SCAN": 0.3, "HSE06": 1.4, "PBEsol": -1.1}, {"member": "N on a site of Si paired with a vacancy of Si", "note": "The atom that moves most is N.", "r²SCAN": 13.0, "HSE06": 13.6, "DD-r²SCAN": 13.3}, {"member": "Te on a site of Si paired with a vacancy of Si", "note": "The atom that moves most is Si. By the search, a change of spin on the way could lower the barrier.", "r²SCAN": -9.3, "HSE06": -9.6, "PBEsol": -8.0}], "agreement": {"margin": 0.7, "all methods": {"on_each_member's_sign": {"agree": 8, "disagree": 1}, "on_each_pair's_order": {"agree": 30, "disagree": 1, "too_close_to_tell": 5}}, "HSE06 against r²SCAN": {"on_each_member's_sign": {"agree": 7, "disagree": 0, "too_close_to_tell": 1}, "on_each_pair's_order": {"agree": 24, "disagree": 0, "too_close_to_tell": 4}, "mean_difference": 0.875, "mean_absolute_difference_as_percent_of_the_mean_size": 12.1, "mean_absolute_difference_in_changes_between_members_as_percent_of_their_mean_size": 11.7}, "PBEsol against r²SCAN": {"on_each_member's_sign": {"agree": 4, "disagree": 0, "too_close_to_tell": 1}, "on_each_pair's_order": {"agree": 7, "disagree": 1, "too_close_to_tell": 2}, "mean_difference": 0.06, "mean_absolute_difference_as_percent_of_the_mean_size": 32.1, "mean_absolute_difference_in_changes_between_members_as_percent_of_their_mean_size": 47.2}, "DD-r²SCAN against r²SCAN": {"on_each_member's_sign": {"agree": 5, "disagree": 0}, "on_each_pair's_order": {"agree": 9, "disagree": 0, "too_close_to_tell": 1}, "mean_difference": 0.42, "mean_absolute_difference_as_percent_of_the_mean_size": 6.3, "mean_absolute_difference_in_changes_between_members_as_percent_of_their_mean_size": 3.1}}}]}